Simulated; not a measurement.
{"formula": "Te", "space_group": "R-3m", "property": "effective masses", "method": {"name": "r²SCAN+rVV10 without spin–orbit coupling or phonons, as the bare bands' conductivity masses, averaged over each edge's carriers at 300 K", "program": "The DFT code and BoltzTraP2 26.3.1", "known_error": "In our tests on two lead chalcogenides, of whose gaps spin–orbit coupling takes much, masses without it were about four times the measured ones or more."}, "notes": ["A carrier's mass is the harmonic mean over directions.", "The distance to the next band is the least at one k-point, among the states within 0.1 eV of the edge.", "Coordinates of k are in the reciprocal axes of the conventional cell.", "The remaining notes are on the crystal's structure and ground state.", "The ground state's two gaps alone don't show whether spin–orbit coupling has inverted the bands.", "With spin–orbit coupling a gap in r²SCAN+rVV10 is usually too narrow, unless the bands are inverted, so it needn't be nearer the real one than the gap without."], "caution": "Some of these results are doubtful; see the notes after them.", "structure": {"cell": {"a": 4.192, "c": 20.224}, "sites": [["Te", "3a", 0, 0, 0], ["Te", "6c", 0, 0, 0.2428]], "relaxed_in": "r²SCAN+rVV10", "starting_structure": "a calculated one from the Open Quantum Materials Database"}, "values": {"electron_mass_mₑ": 0.12, "electron_masses_by_direction_mₑ": {"in the ab plane": 0.11, "along c": 0.16}, "electron_density_of_states_mass_mₑ": 0.36, "effective_density_of_conduction_states_at_300_K_per_cm3": 5.3e+18, "conduction_bottom_at": "zone-boundary point k = (0, 0, 1.5)", "distance_to_the_next_conduction_band_eV": 0.48, "hole_mass_mₑ": 0.43, "hole_masses_by_direction_mₑ": {"in the ab plane": 0.44, "along c": 0.42}, "hole_density_of_states_mass_mₑ": 1.7, "effective_density_of_valence_states_at_300_K_per_cm3": 5.6e+19, "valence_top_at": "near k = (0.04, 0, 1.49)", "distance_to_the_next_valence_band_eV": 0.41}, "measured": ["Measured on Te (P3121): electron mass 0.08 m_e (density-of-states).", "Measured on Te (P3121): electron mass 0.104 m_e (in the basal plane, interband magnetoabsorption).", "Measured on Te (P3121): electron mass 0.079 m_e (single crystal, along c, 300 K, at photon energy 44.3 meV, nonparabolic band, cyclotron resonance).", "Measured on Te (P3121): electron mass 0.104 m_e (in the basal plane).", "Measured on Te (P3121): electron mass 0.07 m_e (along c).", "Measured on Te (P3121): electron mass 0.08 m_e.", "Measured on Te (P3121): electron mass 0.186 m_e (single crystal, in the basal plane, at photon energy 73.4 meV, nonparabolic band, cyclotron resonance).", "Measured on Te (P3121): hole mass 0.19 m_e.", "Measured on Te (trigonal, P3121): hole mass 0.114 m_e (in the basal plane).", "Measured on Te (P3121): hole mass 0.26 m_e (along c).", "Measured on Te (P3121): hole mass 0.19 m_e (density-of-states).", "Measured on Te (P3121): hole mass 0.108 m_e (in the basal plane).", "Measured on Te (P3121): hole mass 0.264 m_e (single crystal, along c, low temperature, small systematic error from permittivity used, cyclotron resonance)."], "ground_state": {"method": "r²SCAN+rVV10", "program": "dft", "energy_above_hull_meV_per_atom": 88, "magnetic_order": "none"}, "notes_on_the_results": {"notes": ["Spin–orbit coupling, which is left out, takes much of HSE06's gap, so the real masses may be far from these, and even several times lighter.", "The valence band comes within 0.02 eV of its top at the zone-boundary point k = (0, 0, 1.5) too.", "Spin–orbit coupling may invert these bands, which would make these masses false.", "The remaining notes are on the crystal's structure and ground state.", "The crystal lies 88 meV per atom above another structure of this formula, a measured one (COD 9008580) in space group P3_221, whose strongest bonds, judged by their lengths, form chains.", "In r²SCAN+rVV10, a gap as narrow as this crystal's is often half the real one, or less."]}, "run_times": {"this_property": ["r²SCAN+rVV10 single point with band energies, 7 runs (3 atoms, 256 k-points): from 9 s (bands at 288 k-points) to 24 s (bands at 320 k-points) on 4 vCPUs, summing to 88 s.", "BoltzTraP2, band interpolation and Boltzmann transport (3 atoms, 2 bands, 816 irreducible k-points): 43 s on 4 vCPUs (AMD EPYC).", "Together these used 8.7 vCPU-minutes."]}}